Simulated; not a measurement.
{"formula": "Mg6Ag5", "space_group": "Immm", "property": "Bader charges", "method": {"name": "r²SCAN, with Bader's analysis of the density", "program": "our DFT code", "known_error": "In our tests on over 100 crystals, our DFT code's and VASP's mean charges of an element differed by 0.01 e in the median, and by about 0.3 e at most, in perchlorates, where our DFT code's match a calculation with all the electrons."}, "notes": ["Sites are numbered by element in the order of the structure's list, and are given only where an element's atoms differ by 0.05 e or more.", "A Bader charge is not an oxidation state: in a salt it's usually smaller, and in an alloy it also counts how the atoms share the space.", "Our own script averages the atoms' charges, and gives any maximum of the density on a bond between two like atoms of a non-metal or metalloid to those atoms.", "Electrons between the atoms, as in an electride, count as an atom's unless the density has a maximum there."], "values": {"mean_charges_e": {"Mg": 1.5, "Ag": -1.8}, "charges_of_unlike_sites_e": {"Mg1": 1.47, "Mg2": 1.52, "Ag1": -2.04, "Ag2": -1.48, "Ag3": -2.0}, "mean_basin_volumes_Å3": {"Mg": 7.2, "Ag": 33.6}}, "structure": {"cell": {"a": 4.642, "b": 6.591, "c": 13.817}, "sites": [["Mg", "4g", 0, 0.2613, 0], ["Mg", "8l", 0, 0.2427, 0.3387], ["Ag", "2b", 0, 0.5, 0.5], ["Ag", "4i", 0, 0, 0.1674], ["Ag", "4j", 0.5, 0, 0.3272]], "relaxed_in": "r²SCAN", "starting_structure": "a calculated one from the Alexandria database"}, "ground_state": {"method": "r²SCAN", "program": "our DFT code", "energy_above_hull_meV_per_atom": 40, "magnetic_order": "none"}, "run_times": {"this_property": ["Our DFT code, r²SCAN single point with Bader charges (11 atoms, 432 k-points): 34 s on 4 vCPUs (AMD EPYC)."]}}